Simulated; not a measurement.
{"formula": "KLaHg2Cl8", "space_group": "P-1", "property": "orbital make-up of the electronic states", "method": {"name": "r²SCAN+rVV10, with Löwdin's projections of the states", "program": "our DFT code", "known_error": "In our tests on 61 crystals, our DFT code and VASP agreed within 0.05 eV on a centre and 1 point on a share nine times in ten, but another choice of orbitals often changes a share by 10 to 60% of itself, and typically moves a centre by 0.1 eV, or by 0.3 for an early metal's d and 0.7 for a metal's p."}, "notes": ["Our DFT code projects the states on free atoms' orbitals, made orthogonal by Löwdin's method, and our own script averages over energy, so counts and shares are approximate.", "A shell's centre is the mean energy of the middle 80% of its filled states, over all its element's atoms, and its marks are the means around their 10% and 90% points. Its count includes its share of the bonds, so a formally empty shell has one too.", "Energies are from the valence-band top, and states are counted down to −12 eV, or −17 for K 3p, La 5d, Hg 5d and Cl 3p. A shell may have gaps between its marks, so its centre is a mean and needn't be a level. Weight in a distant band can pull a mark far out, and the centre too.", "The shares of the highest filled and the lowest empty state are means over any states that are degenerate with them. Those within 0.3 eV can differ, since a flatter band nearby can outweigh that state.", "The d shell of La is wide enough to take in part of the neighbours' states, so its weight in the filled states can be too high.", "The f shell of La is empty in the free atom, so its count is mixed in from other states, and its weight in the filled states depends much on the projection.", "These states are calculated without spin–orbit coupling, which would split Hg 5d.", "The remaining notes are on the crystal's structure and ground state.", "The gap of a halide in r²SCAN+rVV10 is typically 25 to 35% too narrow, by our tests."], "caution": "Some of these results are doubtful; see the notes after them.", "structure": {"cell": {"a": 6.5, "b": 6.584, "c": 8.681, "alpha": 83.76, "beta": 75.97, "gamma": 89.79}, "sites": [["K", "1a", 0, 0, 0], ["La", "1b", 0, 0, 0.5], ["Hg", "2i", 0.483, 0.49, 0.2334], ["Cl", "2i", 0.2401, 0.8346, 0.6987], ["Cl", "2i", 0.2809, 0.8751, 0.2355], ["Cl", "2i", 0.2482, 0.3713, 0.4863], ["Cl", "2i", 0.2505, 0.3984, 1.0015]], "relaxed_in": "r²SCAN+rVV10", "starting_structure": "a calculated one from the Alexandria database"}, "values": {"filled_shells": {"K 3p": {"electrons_per_atom": 6.0, "centre_eV": -11.08, "lower_mark_eV": -11.2, "upper_mark_eV": -11.0}, "La 5d": {"electrons_per_atom": 1.5, "centre_eV": null, "lower_mark_eV": null, "upper_mark_eV": -0.8}, "La 4f": {"electrons_per_atom": 0.2, "centre_eV": -0.82, "lower_mark_eV": -2.0, "upper_mark_eV": -0.2}, "Hg 5d": {"electrons_per_atom": 9.9, "centre_eV": -5.24, "lower_mark_eV": -6.0, "upper_mark_eV": -3.7}, "Cl 3p": {"electrons_per_atom": 5.5, "centre_eV": -1.36, "lower_mark_eV": -3.3, "upper_mark_eV": -0.4}}, "shares_within_0.3_eV_of_the_valence_band_top_percent": {"Cl 3p": 86, "Hg 5d": 9, "La 4f": 1, "La 5d": 1, "the rest": 3}, "shares_within_0.3_eV_of_the_conduction_band_bottom_percent": {"Cl 3p": 28, "La 5d": 4, "Hg 5d": 3, "La 4f": 1, "the rest": 64}, "shares_of_the_highest_filled_state_percent": {"Cl 3p": 85, "Hg 5d": 10, "La 4f": 2, "the rest": 2}, "shares_of_the_lowest_empty_state_percent": {"Cl 3p": 26, "La 5d": 4, "Hg 5d": 3, "the rest": 67}}, "ground_state": {"method": "r²SCAN+rVV10", "program": "our DFT code", "energy_above_hull_meV_per_atom": 100, "magnetic_order": "none"}, "notes_on_the_results": {"notes": ["Part of La 5d lies far down, among the s bands, which pull its lower mark down to −13.6 eV, and can pull its centre too, which comes out at −3.42 eV, so neither is given as a value.", "The highest energy at which K 3p holds most of the states is −11.02 eV, and the next band begins 4.80 eV above that.", "The rest of the states lies in shells that aren't named, such as most elements' outer s, or in no orbital, as between the atoms. At the conduction-band bottom it is so large that the named shells are a poor description. Most metals' empty p shells aren't projected on, so their neighbours' counts and shares take in part of that weight."]}, "run_times": {"this_property": ["Our DFT code, r²SCAN+rVV10 single point with density of states (12 atoms, 48 k-points, 567-point k-mesh for the density of states): 74 s on 16 vCPUs (Intel Xeon)."]}}